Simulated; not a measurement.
{"material": "amorphous Al₂O₃ on Ge₇Sn", "family": "amorphous insulators on silicon, germanium and other cubic channels", "design": {"channel": "Ge7Sn", "host": "Al", "guest": null, "share": 0.5, "nitrogen": 0}, "what": "one periodic stack of amorphous Al₂O₃ and Ge₇Sn(001), with two interfaces", "formula": "Al64Sn12Ge76O112", "method": "A stack is periodic, with two abrupt interfaces on Ge₇Sn(001), and has no native oxide, interlayer, hydrogen or fixed charge. The insulator has just enough extra anions to take the electrons of the faces' cut bonds. The channel is an unstrained, ordered cell of eight atoms, and not a random alloy. The insulator was melted and quenched between the faces by the learned potential PET-MAD, with every mass set to 25 u, under restraints that keep the channel whole, its back bonds free of anions, the anions apart and the film unpolarised. Then r²SCAN relaxed it for up to about eight steps at one k-point, with the channel's inner planes held, and lined up the two sides by the potentials at their atoms. The insulator's edges are medians over 6 cells of the glass alone, which PET-MAD quenched and r²SCAN relaxed. They are from PBE0 with 1/ε∞ of exact exchange, in one snapshot of PET-MAD's zero-point and 300 K vibrations. The channel's edges are HSE06's at r²SCAN's lattice, with the valence edge raised as spin–orbit coupling raises r²SCAN's. The code is our DFT code, but for the channel's lattice and spin–orbit shift and the glass's ε∞, which are VASP's.", "check_against_measurements": {"summary": "This method failed its check, against internal photoemission from one group on 12 channels and photoemission from seven groups on silicon. Between channels, a change in the insulator's conduction edge over the channel's valence edge was 0.68 eV off (root mean square), where 0.5 was allowed and predicting no change gives 0.70. A change of insulator was 0.69 eV off for electrons, against 0.64, and 0.87 for holes, against 0.92. Without silica, both were about twice as far off as predicting no change. Against internal photoemission, the conduction edges of insulators other than silica lay 0.5 eV too low on silicon, on average, and 0.5 eV too high on germanium. Barriers for holes were 0.7 eV too high on average, and Al₂O₃'s and HfO₂'s on silicon 0.9 to 2.3 eV too high. Nine of the alloy channels weren't compared, SiGe among them. The channel's gap, which the barrier for electrons subtracts, is unchecked, as are the density, the permittivity and the bonds.", "properties": {}}, "caveats": ["The potential feels no long-range field, and it sets where the ions near the interface end up, and so the interface's dipole. Melting eight pairs again in r²SCAN moved their mean barriers by up to 0.7 eV, and the standard errors leave that out.", "A stack has a gap if r²SCAN gives it over 0.3 eV at its one k-point. The others are averaged in, and the mean is unsound if they are the majority.", "By our own rule, a cell is partly crystallised if its cations' strongest Bragg peak is over half a perfect crystal's. Glassy ones have 0.15 to 0.4 of it, and some lie between.", "The hybrid's gaps of these glasses can miss those of real films by about 2 eV either way. Silica's is 9.9 eV against a measured 8.9 (Afanas'ev and Stesmans, 2000)."], "caution": "Some of these results are doubtful; see the notes after them.", "against_photoemission": "In this design's mean, the insulator's conduction edge over the channel's valence edge is 0.32 eV above one group's measured value, and the barrier for holes is 0.88 eV above what follows from that group's gap of the insulator.", "this_stack": {"electron_barrier_ev": 3.048, "hole_barrier_ev": 4.182, "r2scan_gap_at_one_k_point_ev": 0.592}, "mean_of_all_stacks": {"electron_barrier_ev": 3.149, "hole_barrier_ev": 4.082, "percent_with_a_gap": 90.0}, "partly_crystallised": false, "strongest_bragg_peak_of_the_cations": 0.182, "mean_atom_of_the_channel_faces": {"bonds_to_insulator_anions": 2.062, "bonds_to_insulator_cations": 0.25, "bonds_along_the_face": 0.0, "share_with_under_four_bonds": 0.0}, "largest_force_left_ev_angstrom": 0.091, "quench_ps": 13.8, "structure_from_learned_potential": {"lattice_angstrom": [[11.592, 0.0, 0.0], [0.0, 11.592, 0.0], [0.0, 0.0, 32.43]], "sites_fractional": [["Ge", 0.9912, 0.9899, 0.4369], ["Ge", 0.2373, 0.2586, 0.4596], ["Ge", 0.0488, 0.5139, 0.4501], ["Ge", 0.2062, 0.7632, 0.451], ["Ge", 0.4953, 0.9478, 0.4526], ["Ge", 0.752, 0.2875, 0.4547], ["Ge", 0.5259, 0.5369, 0.4529], ["Ge", 0.7379, 0.7504, 0.4489], ["Ge", 0.1344, 0.3718, 0.4027], ["Sn", 0.3702, 0.1129, 0.415], ["Ge", 0.1262, 0.8829, 0.3956], ["Sn", 0.3679, 0.6446, 0.4108], ["Ge", 0.6205, 0.3891, 0.4064], ["Sn", 0.8586, 0.1415, 0.4045], ["Ge", 0.6272, 0.8724, 0.3992], ["Sn", 0.8826, 0.6187, 0.4087], ["Ge", 0.0031, 0.2559, 0.3586], ["Ge", 0.2545, 0.0045, 0.3571], ["Ge", 0.0003, 0.7511, 0.3573], ["Ge", 0.2553, 0.5024, 0.3597], ["Ge", 0.4995, 0.2501, 0.3637], ["Ge", 0.7476, 0.9998, 0.3567], ["Ge", 0.5001, 0.7513, 0.3576], ["Ge", 0.747, 0.4986, 0.359], ["Ge", 0.125, 0.125, 0.3142], ["Ge", 0.375, 0.375, 0.3142], ["Ge", 0.125, 0.625, 0.3142], ["Ge", 0.375, 0.875, 0.3142], ["Ge", 0.625, 0.125, 0.3142], ["Ge", 0.875, 0.375, 0.3142], ["Ge", 0.625, 0.625, 0.3142], ["Ge", 0.875, 0.875, 0.3142], ["Ge", 0.0041, 0.9959, 0.271], ["Ge", 0.2459, 0.2541, 0.271], ["Ge", 0.0041, 0.4959, 0.271], ["Ge", 0.2459, 0.7541, 0.271], ["Ge", 0.5041, 0.9959, 0.271], ["Ge", 0.7459, 0.2541, 0.271], ["Ge", 0.5041, 0.4959, 0.271], ["Ge", 0.7459, 0.7541, 0.271], ["Ge", 0.125, 0.375, 0.2249], ["Sn", 0.375, 0.125, 0.2249], ["Ge", 0.125, 0.875, 0.2249], ["Sn", 0.375, 0.625, 0.2249], ["Ge", 0.625, 0.375, 0.2249], ["Sn", 0.875, 0.125, 0.2249], ["Ge", 0.625, 0.875, 0.2249], ["Sn", 0.875, 0.625, 0.2249], ["Ge", 0.0041, 0.2541, 0.1787], ["Ge", 0.2459, 0.9959, 0.1787], ["Ge", 0.0041, 0.7541, 0.1787], ["Ge", 0.2459, 0.4959, 0.1787], ["Ge", 0.5041, 0.2541, 0.1787], ["Ge", 0.7459, 0.9959, 0.1787], ["Ge", 0.5041, 0.7541, 0.1787], ["Ge", 0.7459, 0.4959, 0.1787], ["Ge", 0.125, 0.125, 0.1355], ["Ge", 0.375, 0.375, 0.1355], ["Ge", 0.125, 0.625, 0.1355], ["Ge", 0.375, 0.875, 0.1355], ["Ge", 0.625, 0.125, 0.1355], ["Ge", 0.875, 0.375, 0.1355], ["Ge", 0.625, 0.625, 0.1355], ["Ge", 0.875, 0.875, 0.1355], ["Ge", 0.0051, 0.0043, 0.0924], ["Ge", 0.2546, 0.2448, 0.0915], ["Ge", 0.0129, 0.4891, 0.0933], ["Ge", 0.2443, 0.7578, 0.0945], ["Ge", 0.5171, 0.9889, 0.0891], ["Ge", 0.7458, 0.2532, 0.0896], ["Ge", 0.5039, 0.5007, 0.0904], ["Ge", 0.7509, 0.7485, 0.0917], ["Ge", 0.1245, 0.3598, 0.0473], ["Sn", 0.4032, 0.1357, 0.0436], ["Ge", 0.1463, 0.8977, 0.0512], ["Sn", 0.3618, 0.6284, 0.0463], ["Ge", 0.6347, 0.3878, 0.0444], ["Sn", 0.8813, 0.1279, 0.0415], ["Ge", 0.6404, 0.8616, 0.0404], ["Sn", 0.8974, 0.629, 0.0487], ["Ge", 0.9868, 0.2823, 0.9929], ["Ge", 0.2566, 0.0236, 0.9986], ["Ge", 0.0312, 0.7732, 0.01], ["Ge", 0.2623, 0.4635, 0.0034], ["Ge", 0.5, 0.2955, 0.9946], ["Ge", 0.8123, 0.9485, 0.998], ["Ge", 0.4738, 0.7702, 0.9984], ["Ge", 0.7836, 0.4898, 0.0019], ["O", 0.504, 0.2369, 0.7308], ["O", 0.3794, 0.3854, 0.9815], ["O", 0.1339, 0.1066, 0.9839], ["O", 0.1379, 0.248, 0.5082], ["Al", 0.3274, 0.5022, 0.7008], ["O", 0.8192, 0.7998, 0.6192], ["O", 0.8005, 0.0168, 0.9487], ["O", 0.461, 0.1687, 0.8711], ["Al", 0.6345, 0.0324, 0.6037], ["O", 0.7028, 0.4526, 0.5343], ["O", 0.3773, 0.8219, 0.6466], ["O", 0.6616, 0.2374, 0.4972], ["Al", 0.6224, 0.3511, 0.8202], ["O", 0.1068, 0.4291, 0.8685], ["O", 0.0126, 0.6276, 0.9157], ["Al", 0.3993, 0.1189, 0.726], ["O", 0.1824, 0.8677, 0.7017], ["Al", 0.5389, 0.886, 0.7601], ["O", 0.8972, 0.327, 0.8253], ["Al", 0.1162, 0.7275, 0.7048], ["O", 0.1822, 0.4845, 0.9541], ["O", 0.0451, 0.0359, 0.4847], ["O", 0.6989, 0.2888, 0.7784], ["Al", 0.1628, 0.6533, 0.6034], ["Al", 0.4849, 0.9008, 0.6762], ["O", 0.0602, 0.2734, 0.9431], ["O", 0.1553, 0.2119, 0.6232], ["Al", 0.2845, 0.4543, 0.6069], ["O", 0.0496, 0.6907, 0.7577], ["Al", 0.1452, 0.631, 0.9374], ["O", 0.444, 0.9776, 0.7227], ["Al", 0.509, 0.8265, 0.8429], ["Al", 0.8236, 0.3109, 0.8756], ["Al", 0.6729, 0.095, 0.518], ["O", 0.8967, 0.485, 0.6392], ["Al", 0.7501, 0.5281, 0.7246], ["O", 0.9298, 0.8586, 0.9817], ["Al", 0.8572, 0.9084, 0.5066], ["Al", 0.4051, 0.3067, 0.7704], ["O", 0.1352, 0.0157, 0.5584], ["O", 0.5636, 0.7102, 0.5504], ["O", 0.1042, 0.0305, 0.8066], ["O", 0.4178, 0.7066, 0.8572], ["Al", 0.6418, 0.5918, 0.5289], ["Al", 0.9174, 0.6827, 0.7865], ["O", 0.0474, 0.0666, 0.7164], ["Al", 0.841, 0.3875, 0.5339], ["O", 0.4372, 0.5932, 0.6788], ["O", 0.3414, 0.4182, 0.745], ["O", 0.1451, 0.7178, 0.9803], ["O", 0.2645, 0.0801, 0.8497], ["Al", 0.0046, 0.4372, 0.8261], ["Al", 0.6992, 0.5498, 0.8704], ["O", 0.1808, 0.808, 0.5008], ["O", 0.838, 0.937, 0.8816], ["Al", 0.8602, 0.1951, 0.6001], ["O", 0.5773, 0.5811, 0.898], ["Al", 0.6325, 0.2991, 0.5521], ["O", 0.4778, 0.6733, 0.9534], ["O", 0.1391, 0.4965, 0.6085], ["O", 0.728, 0.8197, 0.4992], ["O", 0.5849, 0.0429, 0.9223], ["O", 0.8111, 0.0447, 0.5178], ["O", 0.3106, 0.3964, 0.6566], ["O", 0.1178, 0.3497, 0.696], ["O", 0.1921, 0.9912, 0.6388], ["Al", 0.4037, 0.3985, 0.5257], ["O", 0.6448, 0.8659, 0.8642], ["O", 0.9695, 0.0058, 0.6393], ["O", 0.4241, 0.9002, 0.9774], ["O", 0.2644, 0.3123, 0.8258], ["Al", 0.0925, 0.0784, 0.609], ["O", 0.362, 0.4555, 0.8776], ["O", 0.5982, 0.5618, 0.7375], ["Al", 0.8476, 0.2515, 0.7795], ["O", 0.7683, 0.0875, 0.6218], ["O", 0.265, 0.6465, 0.9045], ["O", 0.1812, 0.7996, 0.5872], ["O", 0.8805, 0.3888, 0.9783], ["O", 0.9656, 0.744, 0.6801], ["Al", 0.4082, 0.035, 0.8455], ["O", 0.9565, 0.8418, 0.5424], ["Al", 0.5852, 0.189, 0.9034], ["Al", 0.6653, 0.7565, 0.5934], ["O", 0.2525, 0.2618, 0.9069], ["Al", 0.787, 0.8282, 0.8481], ["Al", 0.0633, 0.1205, 0.5277], ["O", 0.4926, 0.5143, 0.506], ["O", 0.3254, 0.6027, 0.6015], ["O", 0.3499, 0.3433, 0.4792], ["O", 0.0708, 0.0469, 0.8991], ["Al", 0.6364, 0.6237, 0.7845], ["Al", 0.1701, 0.0189, 0.6919], ["Al", 0.8507, 0.0956, 0.6694], ["Al", 0.2256, 0.8445, 0.6417], ["O", 0.55, 0.798, 0.7115], ["O", 0.0043, 0.6461, 0.5887], ["O", 0.3403, 0.1627, 0.775], ["Al", 0.4217, 0.679, 0.6332], ["O", 0.8722, 0.1, 0.777], ["Al", 0.2144, 0.27, 0.6667], ["O", 0.3032, 0.0492, 0.9425], ["Al", 0.1186, 0.8694, 0.5441], ["O", 0.6717, 0.2838, 0.8673], ["O", 0.8332, 0.9566, 0.6975], ["O", 0.9203, 0.3091, 0.7374], ["Al", 0.1511, 0.3722, 0.918], ["O", 0.6468, 0.5044, 0.8224], ["Al", 0.4393, 0.9783, 0.9314], ["O", 0.7355, 0.6315, 0.6831], ["Al", 0.9017, 0.8745, 0.6583], ["Al", 0.4203, 0.6019, 0.8994], ["Al", 0.6549, 0.2644, 0.724], ["O", 0.5733, 0.7062, 0.6338], ["O", 0.9042, 0.5143, 0.7123], ["O", 0.5578, 0.2765, 0.9451], ["O", 0.6494, 0.6252, 0.4718], ["Al", 0.9122, 0.5991, 0.8808], ["O", 0.7837, 0.6794, 0.8718], ["O", 0.5702, 0.7538, 0.7963], ["O", 0.4704, 0.8219, 0.4823], ["O", 0.9837, 0.1582, 0.5722], ["O", 0.6125, 0.1406, 0.5651], ["O", 0.8746, 0.8117, 0.8067], ["O", 0.8698, 0.1888, 0.8979], ["O", 0.5758, 0.9972, 0.4972], ["O", 0.765, 0.6623, 0.5622], ["Al", 0.145, 0.9785, 0.855], ["O", 0.4772, 0.3321, 0.8169], ["O", 0.8678, 0.3515, 0.4824], ["O", 0.1801, 0.8365, 0.8551], ["O", 0.7265, 0.3843, 0.7017], ["O", 0.1161, 0.4951, 0.4975], ["O", 0.1055, 0.6525, 0.4368], ["Al", 0.3698, 0.2954, 0.8671], ["Al", 0.5806, 0.845, 0.5224], ["Al", 0.5817, 0.6581, 0.6908], ["O", 0.7815, 0.2906, 0.5705], ["Al", 0.6292, 0.6694, 0.9406], ["O", 0.5539, 0.9983, 0.6459], ["O", 0.6702, 0.8118, 0.9447], ["Al", 0.8832, 0.3723, 0.6846], ["O", 0.8977, 0.8783, 0.4553], ["Al", 0.8826, 0.6156, 0.6712], ["Al", 0.1285, 0.3869, 0.5336], ["O", 0.4263, 0.9231, 0.8821], ["O", 0.2193, 0.6028, 0.7218], ["O", 0.2289, 0.5997, 0.819], ["O", 0.7199, 0.5692, 0.9625], ["O", 0.4962, 0.3476, 0.5625], ["O", 0.0925, 0.4496, 0.7816], ["O", 0.8936, 0.2427, 0.6528], ["Al", 0.2427, 0.4599, 0.8415], ["Al", 0.2639, 0.7182, 0.8556], ["O", 0.4565, 0.9378, 0.807], ["O", 0.6622, 0.9649, 0.7676], ["O", 0.172, 0.7013, 0.654], ["O", 0.9817, 0.4086, 0.5559], ["O", 0.7864, 0.6154, 0.7706], ["Al", 0.7719, 0.0219, 0.7419], ["Al", 0.1564, 0.5871, 0.7701], ["Al", 0.1701, 0.1392, 0.931], ["Al", 0.8913, 0.7374, 0.5754], ["Al", 0.9115, 0.0491, 0.9073], ["Al", 0.0222, 0.0865, 0.7673], ["O", 0.2714, 0.4021, 0.5556], ["O", 0.8232, 0.4647, 0.885], ["O", 0.9592, 0.5814, 0.8287], ["O", 0.0943, 0.2229, 0.7785], ["Al", 0.6982, 0.932, 0.9136], ["O", 0.7432, 0.1474, 0.7104], ["Al", 0.0691, 0.3369, 0.7442], ["O", 0.2748, 0.1432, 0.6955], ["Al", 0.9929, 0.4965, 0.5995], ["Al", 0.2132, 0.1665, 0.8066], ["O", 0.6376, 0.9016, 0.5724]]}, "structure_after_r2scan": {"lattice_angstrom": [[11.592, 0.0, 0.0], [0.0, 11.592, 0.0], [0.0, 0.0, 32.43]], "sites_fractional": [["Ge", 0.9797, 0.9854, 0.435], ["Ge", 0.2296, 0.2532, 0.4571], ["Ge", 0.0449, 0.5118, 0.447], ["Ge", 0.1998, 0.7615, 0.4504], ["Ge", 0.4925, 0.9429, 0.4498], ["Ge", 0.7379, 0.2824, 0.4536], ["Ge", 0.5235, 0.5368, 0.4514], ["Ge", 0.7409, 0.7569, 0.4477], ["Ge", 0.1353, 0.3726, 0.4009], ["Sn", 0.3623, 0.1053, 0.4144], ["Ge", 0.1195, 0.8792, 0.3952], ["Sn", 0.3674, 0.6492, 0.4121], ["Ge", 0.6127, 0.3877, 0.4053], ["Sn", 0.855, 0.1441, 0.4041], ["Ge", 0.6281, 0.8732, 0.3979], ["Sn", 0.8736, 0.6134, 0.4095], ["Ge", 0.0033, 0.2561, 0.3577], ["Ge", 0.2484, 0.9997, 0.356], ["Ge", 0.9939, 0.7449, 0.3573], ["Ge", 0.2577, 0.5042, 0.3592], ["Ge", 0.4952, 0.247, 0.363], ["Ge", 0.7477, 0.0, 0.3557], ["Ge", 0.4995, 0.752, 0.3569], ["Ge", 0.744, 0.4952, 0.3583], ["Ge", 0.125, 0.125, 0.3142], ["Ge", 0.375, 0.375, 0.3142], ["Ge", 0.125, 0.625, 0.3142], ["Ge", 0.375, 0.875, 0.3142], ["Ge", 0.625, 0.125, 0.3142], ["Ge", 0.875, 0.375, 0.3142], ["Ge", 0.625, 0.625, 0.3142], ["Ge", 0.875, 0.875, 0.3142], ["Ge", 0.0041, 0.9959, 0.271], ["Ge", 0.2459, 0.2541, 0.271], ["Ge", 0.0041, 0.4959, 0.271], ["Ge", 0.2459, 0.7541, 0.271], ["Ge", 0.5041, 0.9959, 0.271], ["Ge", 0.7459, 0.2541, 0.271], ["Ge", 0.5041, 0.4959, 0.271], ["Ge", 0.7459, 0.7541, 0.271], ["Ge", 0.125, 0.375, 0.2249], ["Sn", 0.375, 0.125, 0.2249], ["Ge", 0.125, 0.875, 0.2249], ["Sn", 0.375, 0.625, 0.2249], ["Ge", 0.625, 0.375, 0.2249], ["Sn", 0.875, 0.125, 0.2249], ["Ge", 0.625, 0.875, 0.2249], ["Sn", 0.875, 0.625, 0.2249], ["Ge", 0.0041, 0.2541, 0.1787], ["Ge", 0.2459, 0.9959, 0.1787], ["Ge", 0.0041, 0.7541, 0.1787], ["Ge", 0.2459, 0.4959, 0.1787], ["Ge", 0.5041, 0.2541, 0.1787], ["Ge", 0.7459, 0.9959, 0.1787], ["Ge", 0.5041, 0.7541, 0.1787], ["Ge", 0.7459, 0.4959, 0.1787], ["Ge", 0.125, 0.125, 0.1355], ["Ge", 0.375, 0.375, 0.1355], ["Ge", 0.125, 0.625, 0.1355], ["Ge", 0.375, 0.875, 0.1355], ["Ge", 0.625, 0.125, 0.1355], ["Ge", 0.875, 0.375, 0.1355], ["Ge", 0.625, 0.625, 0.1355], ["Ge", 0.875, 0.875, 0.1355], ["Ge", 0.0051, 0.0045, 0.0924], ["Ge", 0.2532, 0.2445, 0.0914], ["Ge", 0.0108, 0.49, 0.0933], ["Ge", 0.245, 0.7557, 0.0944], ["Ge", 0.5161, 0.9889, 0.0888], ["Ge", 0.7444, 0.2515, 0.0896], ["Ge", 0.502, 0.5003, 0.0902], ["Ge", 0.7502, 0.7476, 0.0918], ["Ge", 0.1206, 0.3584, 0.0475], ["Sn", 0.396, 0.1298, 0.0422], ["Ge", 0.1404, 0.8908, 0.0512], ["Sn", 0.3592, 0.6259, 0.0444], ["Ge", 0.6293, 0.3833, 0.0441], ["Sn", 0.8777, 0.124, 0.041], ["Ge", 0.6358, 0.8569, 0.04], ["Sn", 0.891, 0.6241, 0.0475], ["Ge", 0.981, 0.2796, 0.9942], ["Ge", 0.2455, 0.0187, 0.9992], ["Ge", 0.023, 0.7696, 0.0098], ["Ge", 0.256, 0.4598, 0.0029], ["Ge", 0.4925, 0.2906, 0.9943], ["Ge", 0.8037, 0.9461, 0.9986], ["Ge", 0.4721, 0.7651, 0.9966], ["Ge", 0.7758, 0.4849, 0.0015], ["O", 0.489, 0.2265, 0.7293], ["O", 0.3714, 0.3804, 0.9808], ["O", 0.1221, 0.099, 0.9843], ["O", 0.124, 0.2344, 0.5049], ["Al", 0.3141, 0.4925, 0.6993], ["O", 0.8077, 0.7924, 0.6169], ["O", 0.7879, 0.0079, 0.9484], ["O", 0.447, 0.1586, 0.8707], ["Al", 0.6175, 0.0248, 0.6022], ["O", 0.6918, 0.4452, 0.5332], ["O", 0.364, 0.8116, 0.6454], ["O", 0.6448, 0.2318, 0.4956], ["Al", 0.6077, 0.3397, 0.8187], ["O", 0.0936, 0.4182, 0.8676], ["O", 0.0008, 0.6155, 0.9144], ["Al", 0.3849, 0.1084, 0.7249], ["O", 0.1705, 0.8554, 0.7008], ["Al", 0.5246, 0.8753, 0.7589], ["O", 0.8842, 0.315, 0.8238], ["Al", 0.1021, 0.7161, 0.7034], ["O", 0.1707, 0.4763, 0.954], ["O", 0.0065, 0.0122, 0.489], ["O", 0.6848, 0.2781, 0.7769], ["Al", 0.1504, 0.6434, 0.6018], ["Al", 0.4702, 0.8914, 0.6751], ["O", 0.0487, 0.2652, 0.9436], ["O", 0.143, 0.2026, 0.6221], ["Al", 0.2719, 0.4437, 0.605], ["O", 0.0347, 0.6784, 0.7565], ["Al", 0.1328, 0.6223, 0.9367], ["O", 0.4285, 0.9664, 0.7219], ["Al", 0.4962, 0.8165, 0.8421], ["Al", 0.8105, 0.2986, 0.8741], ["Al", 0.6561, 0.0905, 0.5176], ["O", 0.8834, 0.4757, 0.6372], ["Al", 0.7353, 0.5179, 0.723], ["O", 0.9214, 0.8569, 0.9823], ["Al", 0.8599, 0.9156, 0.5048], ["Al", 0.3901, 0.2966, 0.7692], ["O", 0.1256, 0.0091, 0.5577], ["O", 0.5543, 0.7036, 0.5474], ["O", 0.0871, 0.0213, 0.8073], ["O", 0.4049, 0.6966, 0.8562], ["Al", 0.6353, 0.586, 0.5267], ["Al", 0.903, 0.6701, 0.7857], ["O", 0.0363, 0.0527, 0.7163], ["Al", 0.829, 0.3786, 0.5325], ["O", 0.4234, 0.5841, 0.6771], ["O", 0.3296, 0.4098, 0.7438], ["O", 0.133, 0.714, 0.9782], ["O", 0.2514, 0.0694, 0.8485], ["Al", 0.9918, 0.4253, 0.825], ["Al", 0.6859, 0.5368, 0.8692], ["O", 0.1852, 0.8188, 0.4993], ["O", 0.8252, 0.9245, 0.8817], ["Al", 0.8457, 0.1846, 0.5982], ["O", 0.5643, 0.5686, 0.8969], ["Al", 0.6188, 0.2955, 0.5512], ["O", 0.4661, 0.6641, 0.9522], ["O", 0.1267, 0.4869, 0.6077], ["O", 0.725, 0.8193, 0.4986], ["O", 0.5729, 0.0333, 0.9213], ["O", 0.7941, 0.0426, 0.518], ["O", 0.2987, 0.3866, 0.6549], ["O", 0.1084, 0.3391, 0.6954], ["O", 0.1771, 0.9798, 0.638], ["Al", 0.3928, 0.394, 0.5241], ["O", 0.632, 0.8533, 0.8639], ["O", 0.9547, 0.9977, 0.6379], ["O", 0.4166, 0.8935, 0.9769], ["O", 0.2497, 0.3012, 0.8253], ["Al", 0.0797, 0.0696, 0.6085], ["O", 0.3488, 0.4446, 0.8765], ["O", 0.5841, 0.553, 0.7357], ["Al", 0.8337, 0.2416, 0.7777], ["O", 0.7522, 0.0783, 0.62], ["O", 0.2524, 0.6356, 0.9035], ["O", 0.1706, 0.7897, 0.5857], ["O", 0.875, 0.3845, 0.9787], ["O", 0.9509, 0.7338, 0.6787], ["Al", 0.395, 0.0242, 0.8449], ["O", 0.95, 0.8337, 0.5404], ["Al", 0.5722, 0.1793, 0.9026], ["Al", 0.6526, 0.7488, 0.5912], ["O", 0.2384, 0.2519, 0.9066], ["Al", 0.7742, 0.816, 0.8481], ["Al", 0.05, 0.1103, 0.5271], ["O", 0.4841, 0.5072, 0.5035], ["O", 0.3127, 0.5927, 0.5997], ["O", 0.3432, 0.3315, 0.4783], ["O", 0.0579, 0.0365, 0.8995], ["Al", 0.6219, 0.6129, 0.7831], ["Al", 0.1577, 0.0066, 0.6913], ["Al", 0.8331, 0.086, 0.6675], ["Al", 0.2121, 0.8334, 0.6408], ["O", 0.537, 0.7886, 0.7098], ["O", 0.9925, 0.6364, 0.5861], ["O", 0.3243, 0.1533, 0.7733], ["Al", 0.4091, 0.6695, 0.6312], ["O", 0.8576, 0.0901, 0.7751], ["Al", 0.203, 0.2598, 0.6655], ["O", 0.2905, 0.0407, 0.9426], ["Al", 0.111, 0.8628, 0.543], ["O", 0.658, 0.2727, 0.8659], ["O", 0.818, 0.9472, 0.6957], ["O", 0.9065, 0.2984, 0.7355], ["Al", 0.1384, 0.3637, 0.9178], ["O", 0.6324, 0.493, 0.821], ["Al", 0.4263, 0.9705, 0.9307], ["O", 0.7213, 0.6209, 0.6813], ["Al", 0.8884, 0.8652, 0.6568], ["Al", 0.4077, 0.5914, 0.8984], ["Al", 0.6394, 0.2545, 0.7226], ["O", 0.5606, 0.6961, 0.6314], ["O", 0.8889, 0.5033, 0.7104], ["O", 0.547, 0.2673, 0.9444], ["O", 0.6482, 0.6192, 0.4704], ["Al", 0.899, 0.5865, 0.8801], ["O", 0.7702, 0.6668, 0.8713], ["O", 0.5559, 0.7432, 0.795], ["O", 0.4718, 0.8109, 0.4764], ["O", 0.9712, 0.1497, 0.5713], ["O", 0.5949, 0.1361, 0.5645], ["O", 0.8601, 0.7987, 0.8063], ["O", 0.8568, 0.1768, 0.8965], ["O", 0.5605, 0.9912, 0.4968], ["O", 0.7546, 0.6548, 0.5601], ["Al", 0.1317, 0.9686, 0.855], ["O", 0.4629, 0.3202, 0.8154], ["O", 0.8549, 0.3439, 0.481], ["O", 0.1684, 0.8268, 0.8543], ["O", 0.7111, 0.3741, 0.7002], ["O", 0.1086, 0.4799, 0.4941], ["O", 0.087, 0.6598, 0.4432], ["Al", 0.3544, 0.2841, 0.8668], ["Al", 0.5746, 0.838, 0.5197], ["Al", 0.5684, 0.6485, 0.689], ["O", 0.7685, 0.2812, 0.5687], ["Al", 0.6174, 0.6571, 0.9393], ["O", 0.5368, 0.9903, 0.6445], ["O", 0.6558, 0.8004, 0.9445], ["Al", 0.8667, 0.3621, 0.683], ["O", 0.8784, 0.8752, 0.4511], ["Al", 0.8683, 0.605, 0.6696], ["Al", 0.1156, 0.3744, 0.5309], ["O", 0.4136, 0.9133, 0.8817], ["O", 0.2054, 0.5923, 0.7205], ["O", 0.2154, 0.589, 0.8178], ["O", 0.7101, 0.558, 0.9609], ["O", 0.4835, 0.3466, 0.5622], ["O", 0.0788, 0.4382, 0.7803], ["O", 0.8774, 0.2329, 0.6511], ["Al", 0.2296, 0.4494, 0.8405], ["Al", 0.2509, 0.7074, 0.8547], ["O", 0.4436, 0.9278, 0.8063], ["O", 0.6478, 0.9546, 0.7661], ["O", 0.1571, 0.691, 0.6525], ["O", 0.9707, 0.3998, 0.5537], ["O", 0.772, 0.6039, 0.7692], ["Al", 0.757, 0.0121, 0.7403], ["Al", 0.1427, 0.5756, 0.7687], ["Al", 0.1566, 0.1306, 0.9314], ["Al", 0.8805, 0.7307, 0.573], ["Al", 0.8983, 0.0379, 0.9071], ["Al", 0.0082, 0.0744, 0.7668], ["O", 0.2578, 0.3931, 0.5532], ["O", 0.8105, 0.4521, 0.8837], ["O", 0.9447, 0.569, 0.8277], ["O", 0.0799, 0.2117, 0.7772], ["Al", 0.6852, 0.9209, 0.9137], ["O", 0.7274, 0.1375, 0.7087], ["Al", 0.0552, 0.3253, 0.7429], ["O", 0.262, 0.1317, 0.6937], ["Al", 0.9811, 0.4871, 0.5978], ["Al", 0.1984, 0.1565, 0.8059], ["O", 0.6233, 0.8946, 0.5711]]}, "definitions": "The barrier for holes is the channel's valence edge less the insulator's, and that for electrons is the insulator's conduction edge less the channel's. By our own rule, the glass's valence edge passes over one filled level for every 20 anions, which in oxides usually puts it 0.2 to 0.7 eV under the highest, and with nitrogen can put it further. Its conduction edge passes over up to as many empty levels that are spread over fewer than ten atoms.", "notes_on_the_results": {"caveats": ["The channel has next to no gap in this calculation, and any that the real one has would lower the barrier for electrons."]}, "run_times": ["r²SCAN and HSE06 on the channel's crystal in our DFT code (8 atoms): 55 s on 16 vCPUs (Intel Xeon).", "melt, quench and vibrations of the glass with PET-MAD, 6 runs (125 atoms): 1,840 to 2,189 s each on 4 vCPUs (Intel Xeon).", "r²SCAN relaxation of the glass in our DFT code, 6 runs (125 atoms): 111 to 282 s each on 16 vCPUs (AMD EPYC, Intel Xeon).", "levels of the glass in our DFT code, once with HSE06 and twice with dielectric-dependent PBE0, 6 runs (125 atoms): 141 to 354 s each on 16 vCPUs (AMD EPYC, Intel Xeon).", "melt and quench of the insulator on the channel with PET-MAD, 10 runs (264 atoms): 916 to 7,910 s each on 16 vCPUs (AMD EPYC, Intel Xeon).", "r²SCAN relaxation of the stack in our DFT code, 10 runs (264 atoms): 167 to 1,078 s each on 16 vCPUs (AMD EPYC, Intel Xeon)."]}